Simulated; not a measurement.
{"formula": "Na2RaU2O7", "space_group": "I4/mmm", "property": "relaxed structure and formation energy", "method": {"name": "r²SCAN+U (U = 1 eV on uranium)", "program": "dft", "known_error": "On oxides and halides of Ce and uranium in our tests, it missed measured formation enthalpies by 0.04 eV per atom on average."}, "notes": ["DFT took every step of the relaxation. No distortion of lower symmetry was looked for, except any that an order of spins or orbitals brings, so the crystal may be unstable against one.", "The values with spin–orbit coupling rest on a further run, with no atom moved and the spins started along c. All the others leave it out.", "The hull is built from a list of measured and predicted phases of these elements, in the same method. Most of those were relaxed by a learned potential and then loosely by DFT, which in a few left the potential's cell as it was.", "The energies of the metals with a U, and of O₂, F₂ and Cl₂, each have a shift that is fitted to measured formation enthalpies.", "A label such as O1 counts that element's sites, in the structure's order.", "The formation energy is relative to bcc Na, bcc Ra, uranium's fitted energy and O₂'s fitted energy.", "Our list of phases has no other structure of this formula, so none was compared.", "Nearly all the compounds of Ra from which the hull is built are copies of like elements' compounds, so a missing competing phase is likelier than usual.", "The moments on uranium are the spins alone, without the orbital moment, which opposes the spin and is usually as large or larger. The real moments on uranium, and their order, may be quite different, or they may vanish.", "Radium and uranium have no stable isotopes, so this crystal is radioactive.", "Its gap is called direct or indirect in the zone of the magnetic cell, which is twice as large as the crystal's primitive cell and folds its bands.", "The formation energy isn't corrected for spin–orbit coupling.", "In our tests on UO₂, CeO₂ and CeF₃, the gap in r²SCAN+U was about 1 to 3 eV too narrow (against the measured gaps in Chen and Kaltsoyannis, J. Phys. Chem. C 126, 11426, 2022; Lukens et al., Chemical Science, 2023; and Itoh et al., Journal of Luminescence, 2009).", "With spin–orbit coupling a gap in r²SCAN+U is usually too narrow, so it needn't be nearer the real one than the gap without.", "r²SCAN+U can choose the wrong magnetic order, or give one to a crystal that really has none."], "caution": "Some of these results are doubtful; see the notes after them.", "structure": {"cell": {"a": 4.394, "c": 19.942}, "sites": [["Na", "4d", 0, 0.5, 0.25], ["Ra", "2a", 0, 0, 0], ["U", "4e", 0, 0, 0.389], ["O", "2b", 0, 0, 0.5], ["O", "4e", 0, 0, 0.2886], ["O", "8g", 0, 0.5, 0.1023]], "relaxed_in": "r²SCAN+U (U = 1 eV on uranium)", "before_relaxation": {"source": "a guess, made by putting other elements into another crystal's structure, with its cell estimated from like compounds, by learned potentials and a fit to DFT's volumes", "space_group": "I4/mmm", "cell": {"a": 4.371, "c": 20.222}, "sites": [["Na", "4d", 0, 0.5, 0.25], ["Ra", "2a", 0, 0, 0], ["U", "4e", 0, 0, 0.3908], ["O", "2b", 0, 0, 0.5], ["O", "4e", 0, 0, 0.2905], ["O", "8g", 0, 0.5, 0.0987]]}}, "values": {"formation_energy_eV_per_atom": -3.122, "energy_above_hull_meV_per_atom": 3, "band_gap_eV": 2.49, "gap_is_direct": false, "least_direct_gap_eV": 2.52, "density_g_per_cm3": 7.42, "volume_Å3_per_atom": 16.04, "magnetic_order": "antiferromagnetic", "kind_of_order_is_decided_in_this_method": true, "net_moment_μB_per_formula_unit": 0.0, "band_gap_with_spin_orbit_eV": 2.04, "dimensions_of_bonding": 3, "is_polar": false, "nearest_neighbours_Å": {"U–O": 2.0, "Na–O": 2.33, "Ra–O": 3.0}, "neighbours": {"Na": "6 O (4 at 2.33 and 2 at 2.94 Å)", "Ra": "12 O (8 at 3.00 and 4 at 3.11 Å) [RaO₁₂ cuboctahedron]", "U": "6 O (1 at 2.00, 4 at 2.20 and 1 at 2.21 Å) [UO₆ octahedron, uneven bonds, angles 86 to 94°]", "O1": "2 U at 2.21 Å (180° apart) and 4 Ra at 3.11 Å", "O2": "1 U at 2.00 Å and 4 Na at 2.33 Å", "O3": "2 U at 2.20 Å (171° apart), 1 Na at 2.94 Å and 2 Ra at 3.00 Å"}, "shortest_distances_of_other_pairs_Å": {"Na–Na": 3.11, "Na–U": 3.54, "Ra–U": 3.81}, "lowest_mixture_of_other_formulas": [{"formula": "NaUO3", "space_group": "Pnma", "share_of_atoms": 0.417, "formation_energy_eV_per_atom": -3.117, "structure_is_from": "the Materials Project"}, {"formula": "NaRa4U3O12", "space_group": "Im-3m", "share_of_atoms": 0.417, "formation_energy_eV_per_atom": -3.325, "structure_is_by_analogy": true}, {"formula": "Na3UO4", "space_group": "Fmmm", "share_of_atoms": 0.167, "formation_energy_eV_per_atom": -2.647, "structure_is_by_analogy": true}], "energy_above_that_mixture_meV_per_atom": 3}, "notes_on_the_results": {"notes": ["Through its 6 O, Na shares edges with 4 Na and 4 U, and corners with 4 Na (Na–O–Na 141°) and 4 Ra. Through its 12 O, Ra shares faces with 4 Ra and 8 U, and corners with 8 Na and 4 Ra. Through its 6 O, U shares faces with 4 Ra, edges with 4 Na, and corners with 5 U (U–O–U 171 to 180°).", "The relaxed crystal is itself among the listed phases, one built by analogy with a form of Na₂BaU₂O₇.", "Occupations of the f shells' natural orbitals, out of 1 for each spin, with U = 1 eV on uranium: U, majority 1.00, 0.28, 0.20 × 2, 0.09 × 2, 0.07 and minority 0.20, 0.15 × 2, 0.08 × 2, 0.07, 0.00. These 5f orbitals are found without spin–orbit coupling, which would mix them, so the real states are combinations of them.", "The electrons with a U may settle in several states, and this is the lowest that a search found in this cell."]}, "run_times": {"relaxation_and_ground_state": ["r²SCAN+U single point, 14 runs: from 22 s (12 atoms, 64 k-points, light settings) to 98 s (12 atoms, 243 k-points, spin-polarised) on 4 vCPUs (Intel Xeon), summing to 11 min.", "r²SCAN+U single point, 3 runs (24 atoms, spin-polarised): from 16 s (36 k-points, light settings) to 47 s (100 k-points) on 16 vCPUs (Intel Xeon), summing to 85 s.", "r²SCAN+U search for the lowest filling of the orbitals, 2 runs (spin-polarised, light settings): 23 s (12 atoms, 25 k-points) and 36 s (24 atoms, 15 k-points) on 4 vCPUs (Intel Xeon).", "r²SCAN+U relaxation (12 atoms, 64 k-points, spin-polarised, 6 steps): 2.5 min on 4 vCPUs (Intel Xeon).", "r²SCAN+U single point with band energies, 3 runs (24 atoms, spin-polarised): from 35 s (24 k-points, bands at 11 k-points) to 88 s (100 k-points, bands at 74 k-points) on 16 vCPUs (Intel Xeon), summing to 2.7 min.", "r²SCAN+U+SOC single point with band energies, 2 runs (24 atoms, 24 k-points): 7.0 min (bands at 11 k-points) and 38 min (with a search for the band edges over many further k-points) on 16 vCPUs (Intel Xeon).", "Together these used 14 vCPU-hours."]}}